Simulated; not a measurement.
{"material": "amorphous Zr₀.₉Si₀.₁O₂ on GaP", "family": "amorphous insulators on silicon, germanium and other cubic channels", "design": {"channel": "GaP", "host": "Zr", "guest": "Si", "share": 0.1, "nitrogen": 0}, "what": "one periodic stack of amorphous Zr₀.₉Si₀.₁O₂ and GaP(001), with two interfaces", "formula": "Ga48Zr35O90P40Si4", "method": "A stack is periodic, with two abrupt interfaces on GaP(001), and has no native oxide, interlayer, hydrogen or fixed charge. Both of the channel's faces end in Ga. The insulator has just enough extra anions to take the electrons of the faces' cut bonds. The insulator was melted and quenched between the faces by the learned potential PET-MAD, with every mass set to 25 u, under restraints that keep the channel whole, its back bonds free of anions, the anions apart and the film unpolarised. Then r²SCAN relaxed it for up to about eight steps at one k-point, with the channel's inner planes held, and lined up the two sides by the potentials at their atoms. The insulator's edges are medians over 6 cells of the glass alone, which PET-MAD quenched and r²SCAN relaxed. They are from PBE0 with 1/ε∞ of exact exchange, in one snapshot of PET-MAD's zero-point and 300 K vibrations. The channel's edges are HSE06's at r²SCAN's lattice, with the valence edge raised as spin–orbit coupling raises r²SCAN's. The code is our DFT code, but for the channel's lattice and spin–orbit shift and the glass's ε∞, which are VASP's.", "check_against_measurements": {"summary": "This method failed its check, against internal photoemission from one group on 12 channels and photoemission from seven groups on silicon. Between channels, a change in the insulator's conduction edge over the channel's valence edge was 0.68 eV off (root mean square), where 0.5 was allowed and predicting no change gives 0.70. A change of insulator was 0.69 eV off for electrons, against 0.64, and 0.87 for holes, against 0.92. Without silica, both were about twice as far off as predicting no change. Against internal photoemission, the conduction edges of insulators other than silica lay 0.5 eV too low on silicon, on average, and 0.5 eV too high on germanium. Barriers for holes were 0.7 eV too high on average, and Al₂O₃'s and HfO₂'s on silicon 0.9 to 2.3 eV too high. Nine of the alloy channels weren't compared, SiGe among them. The channel's gap, which the barrier for electrons subtracts, is unchecked, as are the density, the permittivity and the bonds.", "properties": {}}, "caveats": ["The potential feels no long-range field, and it sets where the ions near the interface end up, and so the interface's dipole. Melting eight pairs again in r²SCAN moved their mean barriers by up to 0.7 eV, and the standard errors leave that out.", "A stack has a gap if r²SCAN gives it over 0.3 eV at its one k-point. The others are averaged in, and the mean is unsound if they are the majority.", "By our own rule, a cell is partly crystallised if its cations' strongest Bragg peak is over half a perfect crystal's. Glassy ones have 0.15 to 0.4 of it, and some lie between.", "The hybrid's gaps of these glasses can miss those of real films by about 2 eV either way. Silica's is 9.9 eV against a measured 8.9 (Afanas'ev and Stesmans, 2000)."], "this_stack": {"electron_barrier_ev": 1.171, "hole_barrier_ev": 2.289, "r2scan_gap_at_one_k_point_ev": 2.141}, "mean_of_all_stacks": {"electron_barrier_ev": 1.093, "hole_barrier_ev": 2.37, "percent_with_a_gap": 100.0}, "partly_crystallised": false, "strongest_bragg_peak_of_the_cations": 0.322, "mean_atom_of_the_channel_faces": {"bonds_to_insulator_anions": 1.938, "bonds_to_insulator_cations": 0.0, "bonds_along_the_face": 0.0, "share_with_under_four_bonds": 0.062}, "largest_force_left_ev_angstrom": 0.086, "quench_ps": 13.8, "structure_from_learned_potential": {"lattice_angstrom": [[10.9, 0.0, 0.0], [0.0, 10.9, 0.0], [0.0, 0.0, 30.692]], "sites_fractional": [["Ga", 0.0388, 0.0305, 0.45], ["Ga", 0.2529, 0.2441, 0.439], ["Ga", 0.981, 0.4906, 0.4423], ["Ga", 0.2651, 0.7544, 0.4478], ["Ga", 0.4687, 0.9877, 0.4407], ["Ga", 0.7806, 0.2705, 0.4457], ["Ga", 0.4786, 0.4532, 0.4395], ["Ga", 0.7501, 0.7765, 0.4457], ["P", 0.1231, 0.3775, 0.4004], ["P", 0.3733, 0.1236, 0.3936], ["P", 0.1219, 0.8691, 0.404], ["P", 0.3768, 0.6176, 0.4029], ["P", 0.6292, 0.3621, 0.3983], ["P", 0.8892, 0.1269, 0.4025], ["P", 0.6169, 0.8797, 0.3998], ["P", 0.8671, 0.6374, 0.4025], ["Ga", 0.0014, 0.2506, 0.3551], ["Ga", 0.2436, 0.9922, 0.3555], ["Ga", 0.9978, 0.7541, 0.3566], ["Ga", 0.2488, 0.5009, 0.3559], ["Ga", 0.502, 0.2486, 0.3531], ["Ga", 0.7559, 0.0056, 0.3571], ["Ga", 0.4982, 0.7457, 0.3555], ["Ga", 0.7463, 0.5021, 0.357], ["P", 0.125, 0.125, 0.3107], ["P", 0.375, 0.375, 0.3107], ["P", 0.125, 0.625, 0.3107], ["P", 0.375, 0.875, 0.3107], ["P", 0.625, 0.125, 0.3107], ["P", 0.875, 0.375, 0.3107], ["P", 0.625, 0.625, 0.3107], ["P", 0.875, 0.875, 0.3107], ["Ga", 0.0, 0.0, 0.2664], ["Ga", 0.25, 0.25, 0.2664], ["Ga", 0.0, 0.5, 0.2664], ["Ga", 0.25, 0.75, 0.2664], ["Ga", 0.5, 0.0, 0.2664], ["Ga", 0.75, 0.25, 0.2664], ["Ga", 0.5, 0.5, 0.2664], ["Ga", 0.75, 0.75, 0.2664], ["P", 0.125, 0.375, 0.222], ["P", 0.375, 0.125, 0.222], ["P", 0.125, 0.875, 0.222], ["P", 0.375, 0.625, 0.222], ["P", 0.625, 0.375, 0.222], ["P", 0.875, 0.125, 0.222], ["P", 0.625, 0.875, 0.222], ["P", 0.875, 0.625, 0.222], ["Ga", 0.0, 0.25, 0.1776], ["Ga", 0.25, 0.0, 0.1776], ["Ga", 0.0, 0.75, 0.1776], ["Ga", 0.25, 0.5, 0.1776], ["Ga", 0.5, 0.25, 0.1776], ["Ga", 0.75, 0.0, 0.1776], ["Ga", 0.5, 0.75, 0.1776], ["Ga", 0.75, 0.5, 0.1776], ["P", 0.125, 0.125, 0.1332], ["P", 0.375, 0.375, 0.1332], ["P", 0.125, 0.625, 0.1332], ["P", 0.375, 0.875, 0.1332], ["P", 0.625, 0.125, 0.1332], ["P", 0.875, 0.375, 0.1332], ["P", 0.625, 0.625, 0.1332], ["P", 0.875, 0.875, 0.1332], ["Ga", 0.0068, 0.9966, 0.085], ["Ga", 0.2493, 0.2489, 0.0875], ["Ga", 0.0056, 0.4958, 0.0901], ["Ga", 0.2504, 0.7548, 0.0835], ["Ga", 0.5007, 0.9967, 0.0896], ["Ga", 0.7611, 0.2424, 0.0893], ["Ga", 0.4943, 0.5045, 0.0899], ["Ga", 0.7561, 0.7449, 0.0903], ["P", 0.1245, 0.3755, 0.0423], ["P", 0.377, 0.1206, 0.0442], ["P", 0.1257, 0.877, 0.0327], ["P", 0.3816, 0.6253, 0.0375], ["P", 0.6294, 0.3784, 0.0533], ["P", 0.8899, 0.128, 0.0398], ["P", 0.6284, 0.8666, 0.0478], ["P", 0.8809, 0.6183, 0.0466], ["Ga", 0.972, 0.2968, 0.9917], ["Ga", 0.2566, 0.0219, 0.9898], ["Ga", 0.0103, 0.7123, 0.9953], ["Ga", 0.2406, 0.5064, 0.9965], ["Ga", 0.5305, 0.2353, 0.0118], ["Ga", 0.7508, 0.9938, 0.006], ["Ga", 0.5425, 0.7255, 0.9979], ["Ga", 0.7477, 0.4926, 0.0053], ["O", 0.1781, 0.12, 0.4726], ["O", 0.7492, 0.1898, 0.4945], ["O", 0.7381, 0.8464, 0.498], ["O", 0.8544, 0.498, 0.8832], ["Zr", 0.3675, 0.2, 0.6268], ["O", 0.9481, 0.7734, 0.7066], ["O", 0.0534, 0.4006, 0.6431], ["O", 0.4558, 0.675, 0.7708], ["O", 0.0468, 0.002, 0.6858], ["O", 0.4541, 0.8109, 0.8573], ["O", 0.6831, 0.7621, 0.7753], ["O", 0.5311, 0.1119, 0.6274], ["Zr", 0.5822, 0.7168, 0.7185], ["O", 0.1846, 0.9083, 0.8208], ["Zr", 0.5699, 0.8855, 0.5372], ["O", 0.1289, 0.6055, 0.5694], ["Si", 0.1613, 0.565, 0.5193], ["Zr", 0.9004, 0.5745, 0.5586], ["O", 0.54, 0.7097, 0.5189], ["Zr", 0.2119, 0.283, 0.9151], ["O", 0.3792, 0.3299, 0.4661], ["Zr", 0.5387, 0.179, 0.8423], ["O", 0.9115, 0.6787, 0.9453], ["O", 0.0518, 0.3545, 0.9408], ["Zr", 0.4708, 0.9331, 0.9052], ["O", 0.2652, 0.0579, 0.7506], ["O", 0.9127, 0.498, 0.7896], ["O", 0.2247, 0.7754, 0.72], ["O", 0.4879, 0.5571, 0.6955], ["O", 0.0771, 0.6765, 0.8762], ["O", 0.558, 0.2507, 0.5409], ["O", 0.6162, 0.8544, 0.5987], ["O", 0.972, 0.5445, 0.7023], ["O", 0.2967, 0.0156, 0.6489], ["O", 0.967, 0.9902, 0.5006], ["O", 0.1698, 0.6102, 0.7894], ["O", 0.8093, 0.9966, 0.7498], ["Zr", 0.5955, 0.4256, 0.7468], ["Zr", 0.6767, 0.2561, 0.6431], ["O", 0.1181, 0.5976, 0.9699], ["O", 0.4626, 0.8214, 0.6829], ["Zr", 0.247, 0.7665, 0.5748], ["O", 0.1467, 0.1416, 0.8745], ["O", 0.2464, 0.5623, 0.6795], ["Si", 0.9271, 0.4662, 0.6582], ["O", 0.9228, 0.7661, 0.795], ["O", 0.3424, 0.9413, 0.9482], ["O", 0.1267, 0.4233, 0.8658], ["Zr", 0.4746, 0.4238, 0.9113], ["Zr", 0.0943, 0.7535, 0.8203], ["O", 0.9757, 0.405, 0.5546], ["O", 0.4936, 0.5089, 0.571], ["O", 0.729, 0.0768, 0.6749], ["O", 0.6407, 0.0375, 0.8094], ["O", 0.9204, 0.2849, 0.8256], ["Zr", 0.7752, 0.409, 0.8348], ["Zr", 0.307, 0.5714, 0.7424], ["Zr", 0.7015, 0.2167, 0.9337], ["Zr", 0.585, 0.945, 0.6526], ["Si", 0.5797, 0.5748, 0.5336], ["Zr", 0.7458, 0.7547, 0.9289], ["O", 0.1877, 0.4166, 0.749], ["O", 0.8691, 0.1682, 0.9156], ["O", 0.6632, 0.6135, 0.9733], ["Si", 0.6898, 0.18, 0.5418], ["O", 0.3633, 0.6763, 0.6099], ["O", 0.701, 0.0297, 0.551], ["O", 0.3962, 0.0547, 0.8604], ["Zr", 0.1033, 0.0064, 0.6232], ["O", 0.3334, 0.1824, 0.5529], ["O", 0.4932, 0.0297, 0.4982], ["O", 0.1446, 0.1788, 0.607], ["O", 0.5507, 0.3234, 0.9592], ["Zr", 0.3222, 0.9389, 0.7067], ["Zr", 0.4058, 0.515, 0.6356], ["Zr", 0.2555, 0.0743, 0.8196], ["O", 0.4159, 0.4173, 0.7594], ["O", 0.9196, 0.9648, 0.6135], ["Zr", 0.3002, 0.0257, 0.5212], ["O", 0.3338, 0.8998, 0.4639], ["Zr", 0.1188, 0.3527, 0.5866], ["O", 0.5099, 0.021, 0.7195], ["O", 0.9006, 0.5775, 0.6237], ["O", 0.7233, 0.5635, 0.5438], ["O", 0.646, 0.122, 0.9876], ["Zr", 0.8749, 0.9447, 0.6866], ["O", 0.6426, 0.3213, 0.8788], ["O", 0.318, 0.2512, 0.6851], ["O", 0.1572, 0.2313, 0.796], ["O", 0.8566, 0.406, 0.4632], ["O", 0.6241, 0.2734, 0.7118], ["O", 0.7123, 0.7853, 0.8632], ["O", 0.3868, 0.8873, 0.5556], ["O", 0.3121, 0.4352, 0.9464], ["Zr", 0.2961, 0.2628, 0.7479], ["O", 0.9236, 0.7549, 0.5506], ["Zr", 0.4144, 0.3559, 0.535], ["O", 0.2265, 0.4327, 0.523], ["Zr", 0.8695, 0.9224, 0.5464], ["O", 0.1672, 0.945, 0.56], ["O", 0.2468, 0.6843, 0.5045], ["Zr", 0.7801, 0.9019, 0.8089], ["O", 0.3865, 0.2975, 0.8786], ["O", 0.6568, 0.5186, 0.8035], ["O", 0.3084, 0.3791, 0.6015], ["O", 0.1397, 0.8045, 0.6296], ["O", 0.7963, 0.9033, 0.9581], ["Zr", 0.0168, 0.5364, 0.9114], ["Zr", 0.0787, 0.4068, 0.8033], ["O", 0.6546, 0.2776, 0.7927], ["Zr", 0.5593, 0.6891, 0.8299], ["O", 0.8137, 0.3732, 0.6633], ["Zr", 0.105, 0.6948, 0.679], ["O", 0.5341, 0.4805, 0.4949], ["O", 0.7093, 0.5695, 0.7212], ["O", 0.8168, 0.3607, 0.9742], ["O", 0.7072, 0.8308, 0.6862], ["O", 0.5632, 0.8058, 0.9447], ["O", 0.6006, 0.0851, 0.9], ["O", 0.9127, 0.9832, 0.8429], ["O", 0.4139, 0.188, 0.7935], ["O", 0.5159, 0.3473, 0.636], ["Zr", 0.6511, 0.1103, 0.7445], ["O", 0.5261, 0.5683, 0.8782], ["Zr", 0.9661, 0.1422, 0.8634], ["Zr", 0.864, 0.6378, 0.7479], ["O", 0.755, 0.2372, 0.585], ["O", 0.0376, 0.5739, 0.4905], ["O", 0.2102, 0.1659, 0.9626]]}, "structure_after_r2scan": {"lattice_angstrom": [[10.9, 0.0, 0.0], [0.0, 10.9, 0.0], [0.0, 0.0, 30.692]], "sites_fractional": [["Ga", 0.0354, 0.0302, 0.449], ["Ga", 0.248, 0.2447, 0.4391], ["Ga", 0.9738, 0.4908, 0.4432], ["Ga", 0.2612, 0.7543, 0.4483], ["Ga", 0.4647, 0.9881, 0.4419], ["Ga", 0.7757, 0.2687, 0.4469], ["Ga", 0.4756, 0.4527, 0.4398], ["Ga", 0.7449, 0.7745, 0.4469], ["P", 0.119, 0.3793, 0.4011], ["P", 0.3709, 0.1242, 0.3942], ["P", 0.1205, 0.8689, 0.4037], ["P", 0.375, 0.6177, 0.4034], ["P", 0.6271, 0.3613, 0.3989], ["P", 0.8864, 0.128, 0.4026], ["P", 0.6143, 0.8806, 0.4008], ["P", 0.8648, 0.638, 0.4025], ["Ga", 0.0003, 0.2507, 0.3552], ["Ga", 0.2433, 0.9918, 0.3554], ["Ga", 0.997, 0.753, 0.3564], ["Ga", 0.2478, 0.5001, 0.3561], ["Ga", 0.5008, 0.2479, 0.3533], ["Ga", 0.7545, 0.0047, 0.3573], ["Ga", 0.4976, 0.7454, 0.3559], ["Ga", 0.7452, 0.5006, 0.357], ["P", 0.125, 0.125, 0.3107], ["P", 0.375, 0.375, 0.3107], ["P", 0.125, 0.625, 0.3107], ["P", 0.375, 0.875, 0.3107], ["P", 0.625, 0.125, 0.3107], ["P", 0.875, 0.375, 0.3107], ["P", 0.625, 0.625, 0.3107], ["P", 0.875, 0.875, 0.3107], ["Ga", 0.0, 0.0, 0.2664], ["Ga", 0.25, 0.25, 0.2664], ["Ga", 0.0, 0.5, 0.2664], ["Ga", 0.25, 0.75, 0.2664], ["Ga", 0.5, 0.0, 0.2664], ["Ga", 0.75, 0.25, 0.2664], ["Ga", 0.5, 0.5, 0.2664], ["Ga", 0.75, 0.75, 0.2664], ["P", 0.125, 0.375, 0.222], ["P", 0.375, 0.125, 0.222], ["P", 0.125, 0.875, 0.222], ["P", 0.375, 0.625, 0.222], ["P", 0.625, 0.375, 0.222], ["P", 0.875, 0.125, 0.222], ["P", 0.625, 0.875, 0.222], ["P", 0.875, 0.625, 0.222], ["Ga", 0.0, 0.25, 0.1776], ["Ga", 0.25, 0.0, 0.1776], ["Ga", 0.0, 0.75, 0.1776], ["Ga", 0.25, 0.5, 0.1776], ["Ga", 0.5, 0.25, 0.1776], ["Ga", 0.75, 0.0, 0.1776], ["Ga", 0.5, 0.75, 0.1776], ["Ga", 0.75, 0.5, 0.1776], ["P", 0.125, 0.125, 0.1332], ["P", 0.375, 0.375, 0.1332], ["P", 0.125, 0.625, 0.1332], ["P", 0.375, 0.875, 0.1332], ["P", 0.625, 0.125, 0.1332], ["P", 0.875, 0.375, 0.1332], ["P", 0.625, 0.625, 0.1332], ["P", 0.875, 0.875, 0.1332], ["Ga", 0.0057, 0.9977, 0.0848], ["Ga", 0.2481, 0.2497, 0.0876], ["Ga", 0.005, 0.4964, 0.0898], ["Ga", 0.2494, 0.7553, 0.0835], ["Ga", 0.4998, 0.9975, 0.0895], ["Ga", 0.76, 0.2432, 0.0893], ["Ga", 0.4935, 0.5053, 0.0899], ["Ga", 0.7549, 0.7459, 0.0903], ["P", 0.1225, 0.3748, 0.0418], ["P", 0.3757, 0.1218, 0.0443], ["P", 0.1245, 0.8779, 0.0326], ["P", 0.3801, 0.6259, 0.0376], ["P", 0.6285, 0.3791, 0.0535], ["P", 0.8878, 0.1293, 0.0394], ["P", 0.6266, 0.8674, 0.0476], ["P", 0.8789, 0.6183, 0.0465], ["Ga", 0.9691, 0.2971, 0.991], ["Ga", 0.2554, 0.0245, 0.9898], ["Ga", 0.0081, 0.7137, 0.9954], ["Ga", 0.2376, 0.5078, 0.9962], ["Ga", 0.5286, 0.2368, 0.0118], ["Ga", 0.7486, 0.9946, 0.0053], ["Ga", 0.5405, 0.7265, 0.9976], ["Ga", 0.7455, 0.4933, 0.0049], ["O", 0.1738, 0.1192, 0.4724], ["O", 0.7455, 0.1846, 0.4954], ["O", 0.7317, 0.8431, 0.4996], ["O", 0.8472, 0.5035, 0.8841], ["Zr", 0.3544, 0.201, 0.6273], ["O", 0.9321, 0.773, 0.7057], ["O", 0.0412, 0.397, 0.6447], ["O", 0.4478, 0.6758, 0.7712], ["O", 0.0334, 0.0011, 0.686], ["O", 0.4492, 0.8128, 0.8572], ["O", 0.6768, 0.7629, 0.7748], ["O", 0.5179, 0.1127, 0.6276], ["Zr", 0.5701, 0.7168, 0.7187], ["O", 0.1806, 0.9101, 0.8219], ["Zr", 0.5601, 0.8839, 0.5378], ["O", 0.1219, 0.6019, 0.57], ["Si", 0.1543, 0.5637, 0.5197], ["Zr", 0.8944, 0.576, 0.5587], ["O", 0.5314, 0.7085, 0.5182], ["Zr", 0.2091, 0.2862, 0.9153], ["O", 0.374, 0.3313, 0.4664], ["Zr", 0.5331, 0.1815, 0.8425], ["O", 0.9073, 0.6792, 0.9461], ["O", 0.0485, 0.358, 0.9408], ["Zr", 0.4686, 0.9352, 0.9049], ["O", 0.254, 0.0608, 0.7514], ["O", 0.9055, 0.5032, 0.7905], ["O", 0.2059, 0.7754, 0.722], ["O", 0.4751, 0.5579, 0.6955], ["O", 0.0686, 0.6805, 0.8751], ["O", 0.5517, 0.2496, 0.5407], ["O", 0.5971, 0.8531, 0.5999], ["O", 0.9593, 0.5439, 0.7033], ["O", 0.2851, 0.0164, 0.6504], ["O", 0.9627, 0.9864, 0.4991], ["O", 0.1646, 0.6074, 0.7911], ["O", 0.7977, 0.9959, 0.7488], ["Zr", 0.5865, 0.4261, 0.7472], ["Zr", 0.6638, 0.2558, 0.643], ["O", 0.1156, 0.6, 0.9697], ["O", 0.4467, 0.8215, 0.6845], ["Zr", 0.2364, 0.7674, 0.5747], ["O", 0.1422, 0.1439, 0.8753], ["O", 0.2349, 0.5657, 0.6793], ["Si", 0.916, 0.4669, 0.6587], ["O", 0.917, 0.7697, 0.7946], ["O", 0.3415, 0.9434, 0.9485], ["O", 0.1212, 0.4271, 0.8659], ["Zr", 0.4732, 0.4272, 0.9115], ["Zr", 0.0896, 0.756, 0.8191], ["O", 0.9647, 0.4043, 0.5562], ["O", 0.4857, 0.5091, 0.571], ["O", 0.7141, 0.077, 0.6748], ["O", 0.633, 0.039, 0.8093], ["O", 0.9141, 0.2905, 0.8269], ["Zr", 0.7695, 0.4138, 0.8353], ["Zr", 0.2977, 0.5714, 0.7418], ["Zr", 0.6985, 0.2191, 0.9339], ["Zr", 0.5673, 0.9458, 0.6532], ["Si", 0.5725, 0.5746, 0.5337], ["Zr", 0.742, 0.7546, 0.9283], ["O", 0.1798, 0.418, 0.7483], ["O", 0.8666, 0.1691, 0.9167], ["O", 0.6605, 0.6149, 0.9735], ["Si", 0.6822, 0.1768, 0.5422], ["O", 0.3528, 0.6769, 0.6094], ["O", 0.6924, 0.0265, 0.552], ["O", 0.3922, 0.0568, 0.8607], ["Zr", 0.0926, 0.0066, 0.6236], ["O", 0.3252, 0.183, 0.553], ["O", 0.486, 0.0303, 0.4996], ["O", 0.1368, 0.1797, 0.6082], ["O", 0.5484, 0.3268, 0.9596], ["Zr", 0.3061, 0.9377, 0.7081], ["Zr", 0.3951, 0.5161, 0.635], ["Zr", 0.2497, 0.0765, 0.8205], ["O", 0.4075, 0.4189, 0.7602], ["O", 0.9101, 0.966, 0.613], ["Zr", 0.2916, 0.0265, 0.521], ["O", 0.3295, 0.8995, 0.4645], ["Zr", 0.1085, 0.3539, 0.5878], ["O", 0.4965, 0.021, 0.7203], ["O", 0.8978, 0.5808, 0.6243], ["O", 0.7161, 0.5664, 0.5452], ["O", 0.6424, 0.1229, 0.9875], ["Zr", 0.8608, 0.945, 0.6856], ["O", 0.6394, 0.3236, 0.8794], ["O", 0.3087, 0.2536, 0.6857], ["O", 0.1523, 0.2359, 0.7976], ["O", 0.8504, 0.4049, 0.4645], ["O", 0.6121, 0.2738, 0.712], ["O", 0.7067, 0.7897, 0.8627], ["O", 0.3759, 0.8862, 0.5555], ["O", 0.31, 0.4376, 0.9463], ["Zr", 0.2882, 0.2635, 0.7484], ["O", 0.9209, 0.7563, 0.5516], ["Zr", 0.408, 0.3549, 0.5347], ["O", 0.2179, 0.4307, 0.523], ["Zr", 0.8636, 0.9227, 0.5452], ["O", 0.1583, 0.9477, 0.5608], ["O", 0.2384, 0.6836, 0.5049], ["Zr", 0.7744, 0.9051, 0.8086], ["O", 0.3841, 0.3008, 0.8789], ["O", 0.6507, 0.5216, 0.8034], ["O", 0.2972, 0.3809, 0.602], ["O", 0.1313, 0.8053, 0.6304], ["O", 0.7934, 0.9025, 0.9578], ["Zr", 0.012, 0.5406, 0.9112], ["Zr", 0.0734, 0.4127, 0.8034], ["O", 0.6472, 0.2811, 0.7933], ["Zr", 0.5547, 0.6919, 0.8298], ["O", 0.7995, 0.3771, 0.6629], ["Zr", 0.0901, 0.6942, 0.6789], ["O", 0.5308, 0.4782, 0.4953], ["O", 0.6977, 0.5702, 0.721], ["O", 0.8134, 0.3603, 0.9742], ["O", 0.6916, 0.8321, 0.6859], ["O", 0.5609, 0.8072, 0.9445], ["O", 0.597, 0.0878, 0.8999], ["O", 0.9061, 0.9917, 0.8411], ["O", 0.4078, 0.1889, 0.7937], ["O", 0.5039, 0.3471, 0.6354], ["Zr", 0.6382, 0.11, 0.7444], ["O", 0.5273, 0.5723, 0.8789], ["Zr", 0.9616, 0.1472, 0.8638], ["Zr", 0.8511, 0.6407, 0.7487], ["O", 0.7459, 0.2333, 0.5859], ["O", 0.0277, 0.573, 0.4924], ["O", 0.2095, 0.1697, 0.963]]}, "definitions": "The barrier for holes is the channel's valence edge less the insulator's, and that for electrons is the insulator's conduction edge less the channel's. By our own rule, the glass's valence edge passes over one filled level for every 20 anions, which in oxides usually puts it 0.2 to 0.7 eV under the highest, and with nitrogen can put it further. Its conduction edge passes over up to as many empty levels that are spread over fewer than ten atoms.", "run_times": ["r²SCAN and HSE06 on the channel's crystal in our DFT code (8 atoms): 15 s on 16 vCPUs (AMD EPYC).", "melt, quench and vibrations of the glass with PET-MAD, 6 runs (99 atoms): 1,009 to 1,249 s each on 4 vCPUs (Intel Xeon).", "r²SCAN relaxation of the glass in our DFT code, 6 runs (99 atoms): 98 to 351 s each on 16 vCPUs (AMD EPYC, Intel Xeon).", "levels of the glass in our DFT code, once with HSE06 and twice with dielectric-dependent PBE0, 6 runs (99 atoms): 183 to 368 s each on 16 vCPUs (AMD EPYC).", "melt and quench of the insulator on the channel with PET-MAD, 10 runs (217 atoms): 1,034 to 1,223 s each on 16 vCPUs (AMD EPYC, Intel Xeon).", "r²SCAN relaxation of the stack in our DFT code, 10 runs (217 atoms): 123 to 203 s each on 16 vCPUs (AMD EPYC)."]}